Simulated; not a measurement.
{"formula": "SiSe2", "space_group": "I-42d", "property": "point defect", "of": {"defect": "As on Si's site"}, "method": {"name": "r²SCAN+rVV10 supercell at one k-point, searched from several starting structures in PBEsol, corrected for its size, and set against HSE06's band edges", "program": "VASP 6.6.1, with our DFT code for the band edges and the permittivity, and pydefect 0.10.1 for the correction"}, "notes": ["Charges from +1 to −3 were calculated, in a supercell of 48 atoms whose images lie 11.6 Å apart. There, at one mean-value k-point, away from Γ, VASP relaxed 19 defect structures with PBEsol, and then, with r²SCAN+rVV10, the best at each charge that the defect held. A relaxation stops, often at its first step in the second functional, once it is predicted to gain under 4 meV more in the first or 8 meV in the second, and that gain is counted. One that runs out of steps may have up to 50 meV left. The size correction (after Kumagai and Oba) uses a static permittivity of 7.8 to 8.6 by axis.", "The remaining notes are on the crystal's structure and ground state.", "The gap in r²SCAN+rVV10 is typically 20 to 30% too narrow, by our tests."], "caution": "Some of these results are doubtful; see the notes after them.", "values": {"host_band_gap_eV": 3.27, "stable_charges": [1, 0, -1, -3], "further_charges_may_be_stable": true, "transition_levels": [{"charges": "+1/0", "above_valence_band_eV": 1.23, "below_conduction_band_eV": 2.05}, {"charges": "0/-1", "above_valence_band_eV": 1.58, "below_conduction_band_eV": 1.7}, {"charges": "-1/-3", "above_valence_band_eV": 3.24, "below_conduction_band_eV": 0.03}], "formation_energy_with_fermi_level_at_valence_band_top_eV": {"+1": -0.29, "0": 0.94, "-1": 2.51, "-2": 5.81, "-3": 9.0}, "formation_energy_with_fermi_level_in_mid_gap_eV": 0.88, "growth_for_these_energies": {"favours_the_defect": "most", "chemical_potentials_from_elements_at_0_K_eV": {"As": -0.34, "Si": -1.5}, "in_equilibrium_with": ["elemental Se", "solid As₂Se₃ from the Materials Project"]}, "unpaired_electrons": {"+1": 0, "0": 1, "-1": 0, "-3": 0}, "capture_of_a_carrier": {"charge_before": 0, "captures": "electron", "zero_phonon_line_eV": 1.7, "relaxation_energy_eV": 0.51, "mean_phonon_energy_meV": 26, "huang_rhys_factor": 19.8, "classical_barrier_to_nonradiative_capture_eV": 0.69, "emission_peak_if_radiative_eV": 1.19, "emission_width_at_300_K_eV": 0.4}}, "structure": {"cell": {"a": 5.784, "c": 9.17}, "sites": [["Si", "4a", 0, 0, 0], ["Se", "8d", 0.2334, 0.25, 0.125]], "relaxed_in": "r²SCAN+rVV10", "starting_structure": "a calculated one from the Alexandria database"}, "ground_state": {"method": "r²SCAN+rVV10", "program": "our DFT code", "energy_above_hull_meV_per_atom": 0, "magnetic_order": "none"}, "notes_on_the_results": {"notes": ["Aligned by the mean electrostatic potential, HSE06's valence-band top lies 0.31 eV below r²SCAN+rVV10's, and its conduction-band bottom 0.23 eV above r²SCAN+rVV10's, whose gap is 2.74 eV with the supercell's settings. Unless it is said below, a deep level stays put while those edges move, so its depth changes by that edge's shift.", "The level (−1/−3) takes more than one electron at once, but there the charge −2 lies 0.05 eV higher, so near that a negative U isn't shown.", "At a charge of +1, it has 4 Se at 2.38 Å, where Si had 4 Se at 2.29 Å. At a charge of 0, with one unpaired electron and 83% of the atoms' spin on four Se and one As, it has 4 Se at 2.45 to 2.50 Å, where Si had 4 Se at 2.29 Å. At a charge of −1, it has 4 Se at 2.47 to 2.64 Å, where Si had 4 Se at 2.29 Å, and lies 0.4 Å off the site. At a charge of −3, it has 5 Se at 2.55 to 2.71 Å, where Si had 4 Se at 2.29 Å, and lies 0.6 Å off the site, and 2 Se atoms have moved 0.9 Å off their sites.", "At a charge of 0 the defect can capture an electron from the conduction-band bottom, which frees 1.70 eV. The atoms then move, by 7.1 amu^½ Å in mass-weighted distance, and give 0.51 eV to phonons, so the emission peaks at 1.19 eV. Of that relaxation, 0.09 eV is the correction for the cell's size, mostly for the ions' polarisation beyond it. The motion and its forces are only those within the cell. By the forces that set off that motion, the phonons' mean energy is 26 meV, and so the Huang–Rhys factor is 20. That makes the band 0.27 eV wide at half its height in the cold, and 0.40 eV at 300 K. The two states' parabolas cross 0.69 eV up, which is the classical barrier to capture without light. Any error in HSE06's gap passes into these energies. Stiff modes rule the phonons' mean energy, so the Huang–Rhys factor is a lower bound. In our tests in GaN, this method's emission peaks were 0.15 to 0.9 eV too low.", "That near the conduction-band bottom, and at so high a charge, (−1/−3) may not lie in the gap at all, given the error of the correction for the cell's size.", "These further numbers aren't settled. At a charge of 0 the search for a trapped hole found one that is bound by 1.66 eV, but only 19% of it lies on its leading atom. The distortion that traps the hole costs 0.52 eV, so that its light would peak at 1.10 eV.", "With the Fermi level less than 0.29 eV above the valence-band top, or less than 0.76 eV below the conduction-band bottom, its energy is below zero, so it would form until it had pushed the Fermi level back.", "The size correction reaches 1.5 eV, so the energy at a charge of −3 is less sure. The level (−1/−3) lies inside r²SCAN's own conduction band, and would leave the gap if it moved with that edge to HSE06's. Only the nearest neighbours are listed, so longer bonds may be left out. HSE06 often makes so wide a gap too narrow, by a few tenths of an eV or, in the widest, by over 2 eV, so levels may lie further from one edge or both than is given, and one just inside the true gap may be missed. The edges' error also passes into the formation energies of charged states, and of those with a shallow or localised carrier.", "Another form of this crystal is 4 meV per atom lower, so this one may be unstable to a distortion that this supercell can't hold."], "on_the_method": {"known_error": "Twenty donors' levels were 0.15 eV from measured ones on average, but the seven deeper than 0.1 eV were 0.4 off and the worst 1.4; formation energies were 0.5 eV off for Schottky and Frenkel pairs, nearly all in halides, and a like calculation of neutral oxygen vacancies was 0.8 eV off."}}, "run_times": {"this_property": ["Our DFT code, r²SCAN single point, 2 runs (6 atoms): 6 s (75 k-points) and 8 s (245 k-points) on 4 vCPUs (AMD EPYC).", "Our DFT code, r²SCAN single point with band energies, 3 runs (6 atoms, 75 k-points): from 7 s (bands at 17 k-points) to 12 s (bands at 60 k-points) on 4 vCPUs (AMD EPYC), summing to 27 s.", "Our DFT code, HSE06 single point with band energies (6 atoms, 75 k-points, bands at 4 k-points): 46 s on 16 vCPUs (Intel Xeon).", "Our DFT code, r²SCAN single point with band energies (6 atoms, 5×5×5 k-mesh, bands at 4 k-points): 12 s on 4 vCPUs (Intel Xeon).", "Our DFT code, r²SCAN DFPT Γ-point phonons, permittivity and Born charges with their ground state (6 atoms, 5×5×5 k-mesh, further k-points of its own for the field's response): 9 s on 16 vCPUs (AMD EPYC).", "pydefect, finite-size charge corrections, 30 runs: 2 to 3 s each on 4 vCPUs (AMD EPYC), summing to 77 s.", "Its runs, timed or not, include those on the perfect crystal, and any on an element, but not those behind its hull of competing phases."]}}